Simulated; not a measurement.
{"material": "amorphous Sb₂₅Ge₂₁Se₅₄", "nominal_atomic_percent": {"Ge": 21.0, "Sb": 25.0, "Se": 54.0}, "how_its_cells_were_made": "A learned potential (a NEP) cooled 6 melts of about 100 atoms (starting temperature 1200 K) at 0.7 K/ps, under 0.3 GPa, and another, PET-MAD, annealed them. VASP, in r²SCAN+rVV10 without spin, then relaxed each glass's atoms and volume at 0 K. The melts were cooled under a load, which was chosen to bring six trial glasses near their measured densities. So fast a quench leaves more disorder than a real glass has, and the composition may really crystallise or unmix.", "cell": "Number 5 of 6. One cell's values scatter about the glass's.", "atoms_in_the_cell": {"Ge": 20, "Sb": 24, "Se": 52}, "structure": {"method": "A learned potential's quench, last relaxed in r²SCAN+rVV10 by our DFT code.", "cubic_cell_side_angstrom": 14.187, "positions_angstrom": {"Ge": [[14.02, 2.84, 6.93], [3.15, 10.56, 8.77], [12.58, 2.55, 1.66], [9.3, 6.69, 9.43], [1.95, 8.97, 4.03], [3.1, 2.56, 4.85], [7.81, 8.93, 1.29], [9.14, 10.22, 6.76], [10.24, 12.98, 7.5], [12.29, 4.0, 9.92], [9.03, 8.16, 3.45], [6.18, 8.7, 9.05], [7.63, 12.34, 4.92], [6.83, 1.92, 12.59], [7.35, 13.71, 1.28], [0.45, 5.62, 3.57], [11.74, 9.98, 13.75], [12.35, 1.51, 9.96], [5.96, 1.45, 6.57], [3.16, 7.77, 10.8]], "Sb": [[10.6, 6.4, 12.84], [12.93, 7.07, 5.31], [13.45, 5.92, 13.98], [2.75, 13.98, 9.3], [7.49, 1.78, 4.38], [3.0, 11.55, 12.4], [0.81, 12.91, 11.16], [3.53, 7.14, 1.37], [5.15, 5.36, 6.21], [9.94, 13.02, 1.7], [1.77, 4.12, 10.32], [5.65, 9.93, 2.77], [8.3, 1.97, 9.36], [10.62, 4.2, 4.42], [0.45, 0.18, 4.54], [4.14, 13.78, 13.89], [10.09, 10.02, 10.5], [8.36, 4.93, 0.06], [3.0, 4.62, 12.89], [12.36, 0.55, 12.53], [13.01, 10.98, 8.14], [11.08, 8.72, 8.1], [7.99, 6.04, 6.15], [13.62, 11.09, 2.83]], "Se": [[6.29, 12.33, 13.84], [8.62, 5.7, 3.48], [8.85, 3.33, 6.2], [12.73, 4.67, 7.66], [12.61, 5.09, 2.2], [13.86, 10.83, 0.25], [1.9, 3.92, 6.45], [12.83, 2.01, 5.07], [11.54, 12.45, 9.7], [9.31, 14.16, 4.84], [13.84, 5.5, 10.99], [11.53, 2.75, 13.54], [12.23, 12.36, 6.09], [2.22, 12.22, 7.4], [4.39, 9.05, 7.47], [7.57, 8.69, 5.43], [6.82, 1.82, 0.76], [0.77, 0.96, 12.52], [6.86, 0.02, 8.23], [4.21, 7.96, 3.96], [2.12, 7.15, 12.88], [10.04, 4.4, 10.5], [3.1, 6.02, 9.18], [3.83, 0.55, 5.9], [7.55, 10.58, 8.7], [10.64, 1.35, 8.23], [10.23, 2.56, 2.51], [6.04, 13.61, 3.27], [0.91, 7.73, 2.2], [14.18, 0.96, 8.45], [8.54, 0.57, 11.58], [1.53, 9.41, 10.04], [4.49, 12.02, 10.24], [8.98, 11.14, 3.19], [1.06, 3.96, 0.21], [8.62, 7.89, 11.48], [12.39, 9.24, 11.61], [4.16, 9.49, 0.62], [1.84, 1.82, 3.03], [2.0, 11.27, 3.37], [5.33, 8.67, 11.27], [4.85, 3.91, 4.0], [13.47, 13.66, 2.39], [4.6, 1.25, 11.89], [11.07, 8.01, 0.74], [6.76, 6.42, 8.77], [6.65, 6.84, 0.42], [11.27, 8.84, 4.19], [0.65, 8.64, 6.04], [6.98, 4.22, 12.06], [5.48, 3.39, 7.88], [9.94, 11.57, 13.63]]}}, "density": {"method": "The volume that VASP's r²SCAN+rVV10 gave after the learned potential's quench.", "known_error": "It was about 4% under the measured density in 32 chalcogenide glasses and films.", "g_per_cm3": 4.93}, "thermal_conductivity": {"method": "Calculated by the harmonic theory of Allen and Feldman, in r²SCAN+rVV10 without spin, by our plane-wave PAW DFT code. That relaxed the cell's atoms again at its volume, to 0.003 eV/Å, and found its force constants by perturbation theory, at 300 eV and Γ. They were interpolated to 4×4×4 wavevectors, with the long-ranged forces of the Born charges. A mode's diffusivity sums its couplings to the others by the heat flux, and we gave that sum's delta function a Gaussian's standard deviation of 0.38 meV, which is four spacings of the lower half of the modes. The modes have Bose–Einstein statistics, and the structure is frozen at every temperature. Anharmonicity, the long free paths of sound waves, any electrons' heat and a film's interfaces are left out.", "known_error": "It usually reads low, and it failed its check on changes. For about 35 chalcogenide glasses and films at room temperature, it gave a median of about 0.75 of the measured value, and 0.6 to 1.15 for eight in ten. Most bulk selenides read about 0.7, as did Ge₂Sb₂Te₅, the best-measured film, while one laboratory's films and two Te-rich glasses mostly read high. It followed the changes among bulk Ge–Ga–Se glasses, but among like tellurides it did worse than assuming none. Other temperatures are unchecked, and many such glasses soften or crystallise below 600 K.", "cautions": ["Some of these results are doubtful; see the notes after them."], "at_300_k_w_per_m_k": 0.168, "along_x_y_and_z_at_300_k_w_per_m_k": [0.175, 0.162, 0.168], "by_temperature_w_per_m_k": {"100 K": 0.152, "150 K": 0.161, "200 K": 0.165, "250 K": 0.167, "300 K": 0.168, "400 K": 0.169, "500 K": 0.17, "600 K": 0.17}, "notes_on_the_results": {"cautions": ["In this cell, some interpolated modes away from Γ are imaginary, and are left out."]}}, "dielectric_response": {"method": "Perturbation theory in r²SCAN+rVV10 by our DFT code, on one shifted k-point, with the ions' part from the harmonic modes at Γ. One soft mode can dominate that part in a cell.", "known_error": "These weren't checked against measurements, and defect levels in a quenched cell's gap can inflate them. In 99 chalcogenide cells the electronic constant was a median 6% above that of a method in VASP, and the static one 9%. In this cell, the program warned that the k-points may be too few for this response.", "electronic_dielectric_constant": 12.4, "static_dielectric_constant": 34.8, "mean_born_charges_e": {"Ge": 2.35, "Sb": 2.07, "Se": -1.86}}, "run_times": ["r²SCAN+rVV10 relaxation, perturbation theory with a field and Allen–Feldman sums in our DFT code (96 atoms): 1,281 s on 16 vCPUs (AMD EPYC)."]}